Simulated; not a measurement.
{"formula": "Ba4RhAsBr2", "space_group": "P2/m", "property": "electric field gradients and quadrupole couplings", "method": {"name": "r²SCAN+rVV10", "program": "dft", "known_error": "In our tests on 74 crystals, 83 quadrupole couplings of various elements lay typically 10% from the measured ones, and within 25% four times in five, though small ones can be far off."}, "notes": ["The gradients are for atoms at rest. Vzz is the tensor's principal value of largest size. A coupling is the size of eQVzz/h, for the isotope's tabulated quadrupole moment Q (Stone, IAEA, INDC(NDS)-0833, 2021). A site's number counts its element's sites in the structure's order."], "caution": "Some of these results are doubtful; see the notes after them.", "values": {"sites": {"Ba1": {"Vzz_1e21_V_per_m2": 6.85, "asymmetry": 0.44, "isotope": "137Ba", "quadrupole_coupling_size_MHz": 39.1, "highest_NQR_line_MHz": 20.1}, "Ba2": {"Vzz_1e21_V_per_m2": -5.14, "asymmetry": 0.23, "isotope": "137Ba", "quadrupole_coupling_size_MHz": 29.3, "highest_NQR_line_MHz": 14.8}, "Rh": {"Vzz_1e21_V_per_m2": -1.17, "asymmetry": 0.68}, "As": {"Vzz_1e21_V_per_m2": 4.33, "asymmetry": 0.02, "isotope": "75As", "quadrupole_coupling_size_MHz": 32.5, "highest_NQR_line_MHz": 16.3}, "Br1": {"Vzz_1e21_V_per_m2": 0.95, "asymmetry": 0.96, "Vzz_axis": "along b", "isotope": "79Br", "quadrupole_coupling_size_MHz": 7.12, "highest_NQR_line_MHz": 4.07}, "Br2": {"Vzz_1e21_V_per_m2": 1.64, "asymmetry": 0.96, "Vzz_axis": "at 56° to its shortest bond (to Ba)", "isotope": "79Br", "quadrupole_coupling_size_MHz": 12.2, "highest_NQR_line_MHz": 6.99}}}, "structure": {"cell": {"a": 7.987, "b": 4.627, "c": 8.273, "beta": 108.9}, "sites": [["Ba", "2m", 0.2481, 0, 0.7871], ["Ba", "2n", 0.2322, 0.5, 0.2126], ["Rh", "1a", 0, 0, 0], ["As", "1e", 0.5, 0.5, 0], ["Br", "1f", 0, 0.5, 0.5], ["Br", "1g", 0.5, 0, 0.5]], "relaxed_in": "r²SCAN+rVV10", "starting_structure": "a calculated one from the Alexandria database"}, "ground_state": {"method": "r²SCAN+rVV10", "program": "dft", "energy_above_hull_meV_per_atom": 1, "magnetic_order": "none"}, "notes_on_the_results": {"notes": ["By Löwdin's projections, Br1's p orbital along the axis of Vzz holds 1.81 electrons, and the two across it 1.80 each on average; Br2's p orbital along the axis of Vzz holds 1.81 electrons, and the two across it 1.81 each on average. These counts move charge from anions to cations, so they compare only between sites with like neighbours, and to about 0.03 electron. In our tests an imbalance of under 0.2 electron followed the gradient poorly.", "Where the asymmetry is near 1, Vzz's sign and axis say little.", "The remaining notes are on the crystal's structure and ground state.", "In our tests on compounds of Rh, Ir, Pd, Pt or Au with oxygen or a halogen, so narrow a gap in r²SCAN+rVV10 was typically 45 to 65% narrower than HSE06's, which may itself be too wide."]}, "run_times": {"this_property": ["r²SCAN+rVV10 single point with electric field gradients (8 atoms, 140 k-points): 29 s on 4 vCPUs (Intel Xeon).", "r²SCAN+rVV10 single point (8 atoms, 140 k-points): 66 s on 4 vCPUs (Intel Xeon).", "Together these used 6.3 vCPU-minutes."]}}